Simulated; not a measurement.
{"formula": "Cu3OF5", "space_group": "P-1", "property": "magnetic ordering temperature, exchange couplings and magnons", "method": {"name": "r²SCAN fit to collinear orders' energies, with a classical Monte Carlo", "program": "The DFT code and UppASD 6.0.2", "known_error": "Our tests had too few crystals with such spins to give its error."}, "notes": ["The couplings are from the energies of collinear orders, with the relaxed crystal held. 111 runs were made, in cells of up to 36 atoms. The k-meshes have 48 to 100 points.", "The Curie–Weiss temperature is much rougher than an ordering temperature, and can have the wrong sign where couplings compete.", "An element's sites are numbered as they come in the structure.", "The remaining notes are on the crystal's structure and ground state.", "r²SCAN can choose the wrong magnetic order, or give one to a crystal that really has none."], "caution": "Some of these results are doubtful; see the notes after them.", "structure": {"cell": {"a": 5.265, "b": 5.647, "c": 7.113, "alpha": 78.88, "beta": 75.46, "gamma": 73.93}, "sites": [["Cu", "1a", 0, 0, 0], ["Cu", "1b", 0, 0, 0.5], ["Cu", "2i", 0.3124, 0.3042, 0.1569], ["Cu", "2i", 0.3433, 0.3437, 0.6712], ["O", "2i", 0.0904, 0.0865, 0.2073], ["F", "2i", 0.014, 0.5935, 0.1742], ["F", "2i", 0.2347, 0.2069, 0.4922], ["F", "2i", 0.2995, 0.7109, 0.4876], ["F", "2i", 0.3612, 0.9698, 0.8625], ["F", "2i", 0.4595, 0.4773, 0.8455]], "relaxed_in": "r²SCAN", "starting_structure": "a calculated one from the Materials Project"}, "values": {"neel_temperature_K": null}, "ground_state": {"method": "r²SCAN", "program": "dft", "energy_above_hull_meV_per_atom": 81, "magnetic_order": "antiferromagnetic"}, "notes_on_the_results": {"notes": ["This fit gave KCuF₃ five times its measured temperature, so with spins on Cu none of the figures below is given as a value.", "They are fitted to E = −Σ J e·e over pairs of unit vectors, so a positive J favours parallel spins. There are 58 couplings, out to 7.5 Å, which take in those of longer bonds. Of the couplings, 33 are too small to tell from none, and taken as none. The fit has no separate term for 11 bonds within that reach, the shortest at 6.78 Å, so their couplings are either missing or taken in by others. The fit misses the energies by 0.96 meV per spin, where those energies span 56 meV per spin. So large a misfit could hide weak couplings that matter, so the results are rough. The spins are Cu2 2.0, Cu3 1.0 and Cu4 1.0 μB, by the orders' net moments.", "The chief couplings in meV, each with the first atom's number of such neighbours and how their spins lie: Cu2–Cu3 −13.2 (2 at 3.09 Å, opposed), +2.2 (2 at 4.63 Å, opposed), +3.4 (2 at 5.39 Å, opposed), +5.3 (2 at 6.00 Å, opposed), −1.3 (2 at 7.02 Å, parallel); Cu4–Cu4 +4.4 (1 at 3.12 Å, opposed), +0.9 (2 at 5.27 Å, parallel); Cu3–Cu3 +1.5 (1 at 3.48 Å, opposed), +1.7 (1 at 4.20 Å, parallel), −1.6 (1 at 4.29 Å, opposed), +2.1 (2 at 5.27 Å, parallel), +2.6 (1 at 6.18 Å, parallel), +15.9 (1 at 6.36 Å, parallel), −1.5 (1 at 6.64 Å, opposed); Cu2–Cu4 −5.9 (2 at 3.51 Å, opposed), −12.7 (2 at 3.53 Å, opposed), +12.2 (2 at 3.76 Å, parallel), +0.8 (2 at 5.51 Å, parallel); Cu3–Cu4 −7.4 (1 at 3.52 Å, opposed), −10.8 (1 at 3.58 Å, opposed), +1.6 (1 at 3.73 Å, parallel), +1.7 (1 at 3.75 Å, parallel), +0.7 (1 at 7.24 Å, opposed); Cu2–Cu2 −2.2 (2 at 6.57 Å, opposed), +20.1 (2 at 7.11 Å, parallel).", "All of one atom's couplings add up to: Cu2 +110, Cu3 +47.8, Cu4 +49.8 meV. In such a sum each counts as positive where it favours this order. In the model, parallel spins lie 31 meV per spin above this order, with the structure held.", "In the model this order is stable against every small turn, so no spiral, canting or other order lies lower.", "In a classical Monte Carlo (UppASD) it orders at 183 K, against 289 K in mean field. Near its ordering temperature its more weakly coupled spins have lost most of their order, which loosens the ties among the rest. So that temperature is from a second Monte Carlo, on a larger sample that is shaped for the stiffness left there. It is only an estimate, and may be the temperature at which the order spreads across one of that sample's layers. The Curie–Weiss temperature is +32 K for these classical spins.", "Magnons, by UppASD's linear spin-wave theory without anisotropy: their band is 155 meV wide, and long waves travel at 33 km/s in the fastest direction and 14 in the slowest.", "With the same couplings, quantum spins that all had one S would have mean-field and Curie–Weiss temperatures (S + 1)/S times as large as these classical ones. But the model's moments differ in size, and if the real spins do too, no such factor holds.", "The remaining notes are on the crystal's structure and ground state.", "Another structure of this formula, one from the Materials Project in space group P-1 too but with its atoms arranged differently, lies 10 meV per atom below the crystal.", "Without a U, the gap in r²SCAN of a compound with moments on an open d shell can be several times too narrow."]}, "run_times": {"this_property": ["r²SCAN single point, 111 runs (spin-polarised): from 16 s (18 atoms, 100 k-points) to 3.5 min (36 atoms, 56 k-points) on 16 vCPUs (AMD EPYC), summing to 2.0 h.", "UppASD, classical Heisenberg Monte Carlo temperature scan with the model's ground state and spin waves (10 spins and 82 couplings per cell, supercells of some thousands of spins): 18 s on 16 vCPUs (AMD EPYC).", "UppASD, classical Heisenberg Monte Carlo temperature scan on a larger sample (a supercell of some tens of thousands of spins): 2.5 min on 16 vCPUs (AMD EPYC).", "Together these used 32 vCPU-hours."]}}